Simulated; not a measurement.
{"conductor": "Nb (bcc)", "boundary": "Σ5 (310)[001] symmetric tilt boundary", "disorientation_deg": 36.9, "series": ["The resistance of grain boundaries in Nb (bcc): symmetric tilt about [001]", "The resistance of grain boundaries in Nb (bcc): the misorientation of the (310) twin, on other planes through [001]", "The resistance of the Σ5 (310)[001] symmetric tilt boundary in cubic conductors"], "method": "Landauer transmission at zero bias between two semi-infinite perfect crystals, from plane-wave PAW DFT in our DFT code, in r²SCAN, PBEsol and LAK (the meta-GGA of Lebeda, Aschebrock and Kümmel), all on one structure. The junction's potential comes from a slab of 48 atoms, with about 15 Å or more of each crystal, k-points that span 38 Å or more, a Gaussian smearing of 0.1 eV and no search for lower electronic states. Each crystal's potential comes from a bulk run of its own. The plane waves fade out smoothly around 330 eV in r²SCAN, 300 eV in PBEsol and 570 eV in LAK. The conductance per area, G, is averaged over the electrons' energies at 300 K, with the atoms at rest, and is summed over 876 inequivalent k-points in r²SCAN, which the program refined. With G₁ and G₂ the perfect crystals' ballistic conductances, the specific resistance is 1/G − (1/G₁ + 1/G₂)/2, a formula that takes the arriving electrons' directions to be randomised. 1 fΩ m² is 10⁻¹⁵ Ω m². In r²SCAN, PBEsol and LAK we left out the program's second self-consistent run, at 300 K and on refined k-points.", "structure_found_by": "The clean boundary is flat, ordered and at 0 K. 3,073 trials on interatomic potentials, ranked by the learned potential PET-MAD, proposed its forms. r²SCAN relaxed the best in a periodic bicrystal, whose boundaries are about 15 Å apart, and this is the lowest that ended soundly, or the simplest that ties with it. It was then set between two perfect crystals at r²SCAN's lattice, which were held at the offset of that bicrystal's grains, and r²SCAN relaxed the 21 Å between them again, in a slab with about 7 Å or more of each.", "tests": "On 15 ordered grain boundaries in 11 conductors, 25 Å of each crystal in the slab changed the resistance by at most 0.5%. Relaxing a region about 10 Å thicker around each of those boundaries changed its resistance by at most 2%. As a second code, SIESTA with TBtrans repeated 200 of our smaller ordered boundaries in PBEsol, on the same structures and by the same formula. Of those, 95 had a guest, and 183 were drawn at random. It gave no result on 2 more. Our DFT code's whole resistance differed from SIESTA's by a median 1.3%, and by at most 20%.", "lab_check": "This method missed its lab check. As a share of what measured polycrystals show for each boundary crossed, which is itself uncertain by up to twofold, the median resistance of clean coincidence boundaries was about 90% in Al, 20% in Cu and 20% in Ni. Against less certain measurements it was about 50% in Au and 80% in Mo. Aluminium's coherent twin resisted 9 times as much as in its one measurement, in each of two programs. Earlier studies by this method missed too, as real boundaries in bulk metals resisted more than the calculated ones.", "results": {"r²SCAN": {"specific_resistance_fOhm_m2": 0.532, "conductance_per_fOhm_m2": 0.9507, "perfect_crystal's_ballistic_conductance_per_fOhm_m2": 1.93, "percent_of_channels_reflected": 50.6, "program's_estimate_of_the_k_sum's_error_in_the_conductance_percent": 0.7}, "PBEsol": {"specific_resistance_fOhm_m2": 0.512, "conductance_per_fOhm_m2": 0.9739, "perfect_crystal's_ballistic_conductance_per_fOhm_m2": 1.94, "percent_of_channels_reflected": 49.9, "program's_estimate_of_the_k_sum's_error_in_the_conductance_percent": 0.6}, "LAK": {"specific_resistance_fOhm_m2": 0.557, "conductance_per_fOhm_m2": 0.9231, "perfect_crystal's_ballistic_conductance_per_fOhm_m2": 1.9, "percent_of_channels_reflected": 51.4, "program's_estimate_of_the_k_sum's_error_in_the_conductance_percent": 0.7}}, "range_across_methods_as_percent_of_their_mean": 8.4, "resistivity_that_one_such_boundary_across_a_line_every_10_nm_would_add_uOhm_cm": {"r²SCAN": 5.32, "PBEsol": 5.12, "LAK": 5.57}, "copper_calculated_likewise": {"boundary": "Σ5 (210)[001] symmetric tilt boundary", "specific_resistance_fOhm_m2": {"r²SCAN": 0.142, "PBEsol": 0.14, "LAK": 0.146}, "this_boundary's_over_that": {"r²SCAN": 3.7, "PBEsol": 3.7, "LAK": 3.8}}, "the_boundary": {"about": "In r²SCAN, for the clean boundary in the periodic bicrystal. A bond joins atoms within 3.99 Å. An atom is disturbed if its neighbours lie, as a root mean square, over a tenth of the shortest bond from their places in either grain.", "lattice_constants_A": [3.303, 3.303, 3.303], "energy_J_m2": 1.189, "excess_volume_A3_per_A2": 0.21, "repeat's_area_A2": 17.3, "the_boundary's_plane_is": "a glide plane", "disturbed_atoms_per_nm2": 23.2, "net_bonds_missing_per_nm2": 0.0, "shortest_distances_A": {"bicrystal": {"Nb–Nb": 2.61}, "bulk": {"Nb–Nb": 2.86}}}, "its_electrons": {"method": "r²SCAN", "percent_reflected_at_0.15_eV_below_the_Fermi_level_at_it_and_0.15_eV_above": [51, 50, 52], "least_and_most_Bader_charge_e": {"between_the_crystals": {"Nb": [-0.08, 0.04]}, "in_the_lower_crystal": {"Nb": 0.0}}}, "structure": {"repeat_in_the_plane_A": [[3.3034, 0.0, 0.0], [1.6517, 5.2232, 0.0]], "lower_crystal": {"fills_the_heights_below_A": 4.284, "vectors_A": [[3.3034, 0.0, 0.0], [-1.6517, 5.2232, 0.0], [-1.6517, 2.0893, 1.0446]], "atoms_A": [["Nb", 2.065, 2.873, 6.895]]}, "atoms_between_A": [["Nb", 3.715, 3.905, 4.802], ["Nb", 0.413, 0.78, 5.85], ["Nb", 2.06, 2.876, 6.898], ["Nb", 3.711, 4.958, 7.931], ["Nb", 3.716, 1.824, 8.982], ["Nb", 2.056, 3.922, 10.033], ["Nb", 2.078, 0.825, 11.064], ["Nb", 3.716, 2.876, 12.141], ["Nb", 2.023, 4.965, 13.065], ["Nb", 2.317, 1.796, 14.317], ["Nb", 3.142, 4.407, 15.354], ["Nb", 1.197, 2.354, 16.606], ["Nb", 2.89, 0.264, 17.53], ["Nb", 2.904, 3.437, 18.606], ["Nb", 1.23, 1.311, 19.638], ["Nb", 4.542, 4.436, 20.689], ["Nb", 2.885, 2.346, 21.74], ["Nb", 1.234, 0.265, 22.773], ["Nb", 1.239, 3.391, 23.821], ["Nb", 2.889, 1.293, 24.868]], "upper_crystal": {"fills_the_heights_above_A": 25.387, "vectors_A": [[-3.3034, 0.0, 0.0], [1.6517, -5.2232, 0.0], [1.6517, -2.0893, 1.0446]], "atoms_A": [["Nb", 2.89, 2.35, 21.731]]}}, "run_times": ["r²SCAN relaxation between two leads, in our DFT code (34 atoms): 49 s on 16 vCPUs (AMD EPYC 9R45).", "r²SCAN transmission in our DFT code (48 atoms): 270 s on 16 vCPUs (AMD EPYC).", "PBEsol transmission in our DFT code (48 atoms): 368 s on 16 vCPUs (Intel Xeon).", "LAK transmission in our DFT code (48 atoms): 465 s on 16 vCPUs (AMD EPYC)."]}